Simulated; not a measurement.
{"material": "amorphous SiO₂/largely crystalline HfO₂ with an oxide layer of 75% Sr and 25% Mg", "family": "dipole layers between amorphous silica and largely crystalline hafnia", "design": {"dopant": "Mg", "codopant": "Sr", "share": 75}, "added_cations_1e14_per_cm2": {"Mg": 1.81, "Sr": 5.44}, "method": "Learned potentials made this structure. NEP89 quenched the two films, and PET-MAD relaxed them, and then, with every mass set to 25 u, melted the middle of the stack at 5000 K, held it at 3200 K for 4.5 ps, cooled it to 1400 K in 9 ps and then to 100 K, and relaxed it. r²SCAN at 500 eV (PAW, Γ point, dipole correction) then relaxed it for up to 12 steps, towards 0.12 eV/Å. Atoms tagged 0 stayed where the potentials put them, and those tagged 2 moved as one body. The undoped stacks' and crystalline oxides' values were calculated beforehand in the DFT code, with the same PAW files. A threshold shift is the vacuum step of a blank, which is the same stack with a layer of HfO₂, less this stack's.", "check_against_measurements": "This method missed its check: for six elements, differences between mean shifts were 0.32 V off, where 0.25 was allowed and predicting no change gives 0.44. That supports a large change's direction, and not its size. The other quantities are unchecked. Measured with Sr alone, in other stacks: the most negative of five caps of unknown dose (Kirsch et al., Applied Physics Letters, 2008), whose shifts were 0.25 to 0.6 V in size (Sivasubramani et al., VLSI Symposium 2007).", "limits": "There is no silicon channel, gate metal or fixed charge, and the layer was put at the interface by hand. The potentials have no explicit long-range electrostatics. PET-MAD's energies favour large dipoles more than r²SCAN's do, so it probably exaggerates differences between layers. The slab's free faces can set its gap. The melt's height is fixed by an assumed volume for each oxide, which the added thickness mostly repeats.", "note": "This is one small glass. Its step scatters from glass to glass by 0.6 to 1.2 V, depending on the layer, so only the mean of many is a prediction. A state's shares are as the DFT code divides it among the atoms, and another division would give other shares.", "zero_of_the_shifts": "The blank only adds HfO₂ to HfO₂, which should shift nothing, yet its vacuum step lies 0.26 ± 0.05 V from that of the stack with no layer, for an unknown cause. So the zero of these shifts is unsure by about that much, and those from the blank were mostly more negative than the measured ones.", "threshold_shift_of_all_cells_V": {"mean": -1.016, "standard_error": 0.078, "cells": 127, "mean_from_the_stack_with_no_layer": -0.744}, "r2SCAN": {"vacuum_step_hafnia_less_silica_eV": -0.498, "slab_gap_eV": 4.241, "highest_filled_state_shares": {"O": 0.93, "Si": 0.0, "Hf": 0.05, "Sr": 0.02, "Mg": 0.0}, "lowest_empty_state_shares": {"O": 0.64, "Si": 0.21, "Hf": 0.02, "Sr": 0.11, "Mg": 0.02}, "threshold_shift_V": -0.509, "largest_force_left_eV_per_angstrom": 0.117, "dopants": {"Mg": {"effective_coordination_number": 4.06, "oxygen_bond_angstrom": 2.011, "share_of_its_oxygens_on_Si": 0.78, "share_of_its_oxygens_on_Hf": 0.33}, "Sr": {"effective_coordination_number": 5.4, "oxygen_bond_angstrom": 2.549, "share_of_its_oxygens_on_Si": 0.65, "share_of_its_oxygens_on_Hf": 0.48}}, "Si_O_Si_bridges": 41, "oxygens_on_one_Si": 14, "O_O_bonds": 0}, "structure_from_the_learned_potentials": {"cell_angstrom": [10.5, 10.5, 29.0], "elements": "O Si O Si O O O O O O Si O Si O O O O Si O Si O O O Si O O Si O O O O Si Si Si O O Si O Si O O O O O O O Si Si Si O Si O Si Si O Si O O O O Si O Si Si O O O O O O Si O O Hf O O Hf Hf Hf Hf O Hf O O Hf O Hf Hf Hf Hf O Hf O O O Hf O O Hf Hf O O O O O O O O O O O Hf Hf O O O O O Hf O Hf Hf O Hf Hf O O O Hf O O O O O O O Hf O O O O O O O O Sr Sr O Sr O O Sr O O Mg Mg O Sr O Sr", "tags": "0111001110100100101001000110011000001110001100011101000001111011111110112112122221121222211112211221122221221212112122212112111222211211111212111111111111111111", "positions_angstrom": [[3.092, 1.121, 7.765], [0.341, 10.436, 15.97], [5.218, 5.895, 10.182], [7.368, 10.294, 10.867], [2.183, 6.984, 5.974], [3.866, 6.94, 8.014], [2.118, 2.039, 9.92], [9.629, 10.193, 14.948], [3.769, 0.695, 11.589], [9.058, 6.115, 8.683], [4.918, 0.402, 12.718], [5.565, 9.463, 7.606], [1.804, 0.98, 8.73], [10.492, 6.683, 10.88], [3.583, 2.873, 5.951], [0.832, 9.074, 6.612], [9.612, 1.137, 9.611], [8.568, 6.41, 7.172], [1.209, 10.222, 9.842], [7.041, 9.083, 8.168], [3.903, 4.361, 8.248], [0.047, 6.931, 17.776], [1.005, 6.893, 8.285], [4.42, 4.039, 6.734], [9.868, 6.897, 6.283], [6.239, 6.915, 12.665], [6.14, 3.259, 13.483], [9.535, 0.22, 5.604], [8.294, 2.97, 8.233], [0.474, 7.48, 13.412], [6.34, 10.198, 12.14], [8.001, 0.454, 6.137], [0.483, 0.132, 6.339], [3.167, 1.306, 6.16], [6.786, 10.088, 5.399], [8.024, 4.979, 6.55], [2.742, 4.946, 11.662], [5.255, 3.804, 14.794], [5.096, 2.678, 16.035], [7.524, 7.674, 7.414], [7.779, 2.079, 5.958], [0.487, 0.898, 7.786], [6.994, 9.129, 9.781], [9.358, 5.514, 13.138], [7.997, 10.326, 7.666], [5.934, 3.531, 6.94], [3.774, 6.914, 6.37], [8.452, 2.275, 9.711], [2.588, 1.878, 11.487], [4.528, 10.116, 14.057], [7.532, 3.424, 6.882], [3.91, 5.743, 12.478], [3.947, 5.738, 9.121], [5.308, 9.598, 6.01], [4.627, 8.132, 5.658], [0.841, 7.464, 6.761], [4.285, 0.281, 5.592], [7.201, 1.279, 10.217], [8.992, 9.966, 11.286], [9.774, 8.652, 9.234], [10.044, 10.122, 9.919], [4.343, 5.45, 5.906], [10.233, 7.057, 9.341], [5.438, 5.858, 11.835], [8.8, 3.389, 10.746], [1.354, 5.102, 12.467], [3.189, 3.384, 11.801], [2.686, 5.553, 10.158], [7.696, 3.045, 13.76], [1.712, 0.873, 5.527], [0.127, 6.244, 12.479], [6.137, 4.361, 12.246], [3.722, 3.23, 21.594], [6.538, 8.462, 18.0], [6.434, 1.725, 16.099], [8.922, 8.476, 23.549], [1.368, 8.454, 18.3], [10.219, 3.225, 23.177], [2.308, 8.478, 22.076], [4.971, 3.226, 23.179], [6.442, 10.226, 21.787], [6.566, 1.386, 18.226], [7.804, 10.278, 17.928], [8.971, 6.725, 21.591], [9.136, 10.191, 19.477], [8.922, 1.478, 23.549], [10.219, 6.725, 23.177], [10.22, 10.225, 23.178], [7.556, 1.476, 22.073], [1.143, 5.032, 17.934], [2.572, 8.508, 19.92], [3.872, 3.33, 19.44], [2.567, 10.261, 17.92], [8.971, 10.225, 21.592], [3.673, 8.479, 23.552], [6.712, 5.083, 18.066], [7.816, 1.416, 19.947], [3.672, 4.982, 23.553], [2.306, 4.979, 22.077], [3.993, 6.655, 19.399], [10.451, 3.201, 17.966], [0.863, 4.976, 23.599], [3.672, 1.479, 23.552], [8.922, 4.977, 23.55], [1.194, 6.728, 21.788], [5.421, 1.887, 13.122], [8.972, 3.226, 21.591], [6.116, 8.475, 23.597], [0.732, 1.523, 16.126], [6.444, 3.225, 21.788], [7.422, 5.13, 16.176], [4.97, 10.225, 23.178], [1.284, 1.624, 18.225], [7.823, 8.549, 19.918], [6.115, 1.476, 23.6], [7.88, 6.832, 18.08], [1.193, 3.226, 21.79], [1.194, 10.228, 21.789], [7.557, 4.976, 22.074], [7.747, 3.138, 18.075], [2.306, 1.477, 22.077], [9.248, 6.795, 19.502], [10.409, 8.559, 19.715], [7.556, 8.476, 22.074], [3.971, 10.231, 19.42], [2.598, 4.988, 19.918], [5.063, 1.553, 19.555], [3.722, 10.227, 21.593], [4.97, 6.725, 23.177], [6.442, 6.725, 21.786], [3.722, 6.729, 21.593], [7.853, 4.981, 19.894], [1.673, 9.648, 15.456], [0.864, 8.476, 23.601], [3.729, 1.888, 15.778], [2.56, 1.512, 19.894], [9.171, 3.251, 19.52], [5.132, 4.925, 19.562], [10.34, 5.057, 19.554], [0.864, 1.475, 23.601], [2.556, 6.752, 17.938], [6.115, 4.975, 23.599], [5.054, 8.456, 19.529], [5.232, 10.245, 17.712], [5.17, 3.386, 17.521], [9.446, 6.721, 15.5], [7.185, 10.264, 14.778], [0.602, 4.836, 16.023], [8.921, 3.236, 15.9], [1.541, 1.573, 12.654], [6.801, 8.35, 16.02], [5.66, 6.512, 15.048], [0.028, 10.021, 17.568], [5.34, 6.656, 17.711], [8.272, 4.243, 12.274], [3.512, 10.428, 15.853], [2.464, 3.309, 17.943], [0.806, 9.755, 13.051], [10.337, 1.363, 19.608], [1.933, 3.183, 14.602]]}, "structure_after_r2SCAN": {"cell_angstrom": [10.5, 10.5, 29.0], "elements": "O Si O Si O O O O O O Si O Si O O O O Si O Si O O O Si O O Si O O O O Si Si Si O O Si O Si O O O O O O O Si Si Si O Si O Si Si O Si O O O O Si O Si Si O O O O O O Si O O Hf O O Hf Hf Hf Hf O Hf O O Hf O Hf Hf Hf Hf O Hf O O O Hf O O Hf Hf O O O O O O O O O O O Hf Hf O O O O O Hf O Hf Hf O Hf Hf O O O Hf O O O O O O O Hf O O O O O O O O Sr Sr O Sr O O Sr O O Mg Mg O Sr O Sr", "tags": "0111001110100100101001000110011000001110001100011101000001111011111110112112122221121222211112211221122221221212112122212112111222211211111212111111111111111111", "positions_angstrom": [[3.092, 1.121, 7.765], [0.669, 10.872, 15.668], [5.315, 5.939, 9.981], [7.402, 10.321, 10.828], [2.183, 6.984, 5.974], [3.866, 6.94, 8.014], [2.104, 2.136, 9.841], [10.082, 10.417, 14.604], [3.911, 0.937, 11.4], [9.058, 6.115, 8.683], [5.0, 0.582, 12.571], [5.565, 9.463, 7.606], [1.804, 0.98, 8.73], [10.515, 6.546, 10.825], [3.583, 2.873, 5.951], [0.832, 9.074, 6.612], [9.654, 1.126, 9.623], [8.568, 6.41, 7.172], [1.261, 10.258, 9.872], [7.041, 9.083, 8.168], [3.903, 4.361, 8.248], [0.372, 7.606, 17.294], [1.005, 6.893, 8.285], [4.42, 4.039, 6.734], [9.868, 6.897, 6.283], [6.676, 6.87, 12.277], [6.354, 3.434, 13.165], [9.535, 0.22, 5.604], [8.294, 2.97, 8.233], [0.604, 7.835, 13.099], [6.346, 10.23, 12.082], [8.001, 0.454, 6.137], [0.483, 0.132, 6.339], [3.167, 1.306, 6.16], [6.786, 10.088, 5.399], [8.024, 4.979, 6.55], [2.929, 5.157, 11.65], [5.465, 4.204, 14.332], [5.347, 3.227, 15.672], [7.524, 7.674, 7.414], [7.779, 2.079, 5.958], [0.487, 0.898, 7.786], [6.992, 9.148, 9.77], [9.599, 5.644, 13.166], [7.997, 10.326, 7.666], [5.934, 3.531, 6.94], [3.774, 6.914, 6.37], [8.53, 2.301, 9.711], [2.683, 2.082, 11.368], [4.324, 10.313, 13.806], [7.532, 3.424, 6.882], [4.187, 5.94, 12.335], [3.947, 5.738, 9.121], [5.308, 9.598, 6.01], [4.627, 8.132, 5.658], [0.841, 7.464, 6.761], [4.285, 0.281, 5.592], [7.259, 1.333, 10.232], [8.971, 9.986, 11.288], [9.834, 8.652, 9.301], [10.083, 10.125, 9.997], [4.343, 5.45, 5.906], [10.244, 7.048, 9.337], [5.675, 5.892, 11.578], [8.971, 3.436, 10.682], [1.618, 5.391, 12.536], [3.313, 3.582, 11.685], [2.718, 5.715, 10.159], [7.914, 3.281, 13.445], [1.712, 0.873, 5.527], [0.303, 6.427, 12.447], [6.281, 4.353, 11.809], [4.083, 3.93, 21.099], [6.888, 9.131, 17.525], [6.704, 2.318, 15.717], [9.283, 9.176, 23.054], [1.718, 9.1, 17.786], [10.58, 3.925, 22.682], [2.669, 9.178, 21.581], [5.332, 3.926, 22.684], [6.804, 10.926, 21.292], [6.932, 2.059, 17.783], [8.126, 10.952, 17.44], [9.332, 7.425, 21.096], [9.502, 10.85, 19.004], [9.283, 2.178, 23.054], [10.58, 7.425, 22.682], [10.581, 10.924, 22.683], [7.917, 2.176, 21.578], [1.49, 5.713, 17.436], [2.95, 9.16, 19.416], [4.192, 4.018, 18.95], [2.87, 10.994, 17.575], [9.332, 10.924, 21.096], [4.034, 9.178, 23.057], [7.018, 5.762, 17.61], [8.172, 2.11, 19.455], [4.034, 5.682, 23.058], [2.668, 5.679, 21.582], [4.331, 7.354, 18.92], [10.757, 3.832, 17.428], [1.224, 5.676, 23.104], [4.034, 2.179, 23.056], [9.284, 5.677, 23.055], [1.555, 7.428, 21.293], [5.677, 1.98, 13.022], [9.334, 3.926, 21.096], [6.477, 9.175, 23.102], [1.11, 1.937, 15.681], [6.805, 3.925, 21.293], [7.606, 5.818, 15.683], [5.331, 10.925, 22.683], [1.613, 2.296, 17.796], [8.176, 9.228, 19.404], [6.476, 2.175, 23.105], [8.231, 7.492, 17.57], [1.555, 3.926, 21.295], [1.555, 10.928, 21.294], [7.918, 5.676, 21.578], [8.052, 3.832, 17.575], [2.667, 2.177, 21.582], [9.602, 7.469, 19.015], [10.772, 9.202, 19.269], [7.917, 9.176, 21.579], [4.327, 10.886, 18.984], [2.947, 5.675, 19.421], [5.4, 2.213, 19.054], [4.083, 10.927, 21.098], [5.331, 7.425, 22.682], [6.804, 7.425, 21.291], [4.084, 7.428, 21.098], [8.196, 5.673, 19.402], [1.966, 9.848, 15.539], [1.226, 9.176, 23.106], [4.021, 2.359, 15.496], [2.904, 2.263, 19.434], [9.507, 3.926, 19.01], [5.472, 5.622, 19.082], [10.674, 5.712, 19.039], [1.226, 2.175, 23.106], [2.904, 7.409, 17.441], [6.476, 5.674, 23.104], [5.44, 9.133, 19.087], [5.509, 10.83, 17.21], [5.442, 4.078, 17.062], [9.538, 7.633, 15.191], [7.772, 11.019, 14.394], [0.988, 5.49, 15.563], [9.266, 4.133, 15.335], [1.716, 1.758, 12.582], [7.208, 9.011, 15.51], [5.915, 7.176, 14.621], [0.272, 10.679, 17.258], [5.666, 7.371, 17.227], [8.461, 4.596, 12.013], [3.898, 10.919, 15.755], [2.779, 3.981, 17.438], [1.8, 9.848, 13.016], [10.679, 2.062, 19.179], [2.231, 3.625, 14.397]]}, "run_times": ["melt and quench of 2 cells with the learned potential PET-MAD, 64 runs (160 atoms): 2,063 to 6,401 s each on 4 vCPUs (AMD EPYC, Intel Xeon).", "r²SCAN relaxation, 127 runs (160 atoms): 87 to 799 s each on 16 vCPUs (AMD EPYC, Intel Xeon).", "HSE06 single point, 4 runs (160 atoms): 402 to 529 s each on 16 vCPUs (AMD EPYC)."]}